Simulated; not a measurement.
{"formula": "Al2GeO4F2", "space_group": "Pnma", "property": "point defect", "of": {"defect": "Ge vacancy"}, "method": {"name": "r²SCAN supercell at one k-point, searched from several starting structures in PBEsol, corrected for its size, and set against HSE06's band edges", "program": "VASP 6.6.1, with our DFT code for the band edges and the permittivity, and pydefect 0.10.1 for the correction"}, "notes": ["Charges from +4 to −4 were calculated, in a supercell of 72 atoms whose images lie 9.5 Å apart. There, at one mean-value k-point, away from Γ, VASP relaxed 70 defect structures with PBEsol, and then, with r²SCAN, the best at each charge that the defect held. A relaxation stops, often at its first step in the second functional, once it is predicted to gain under 4 meV more in the first or 8 meV in the second, and that gain is counted. One that runs out of steps may have up to 50 meV left. The size correction (after Kumagai and Oba) uses a static permittivity of 6.6 to 7.0 by axis.", "Each charge's spin was chosen at a k-point that splits degenerate levels, and in PBEsol unless another came close there, so a higher one may be the true one. Only the nearest neighbours are listed, so longer bonds may be left out.", "The remaining notes are on the crystal's structure and ground state.", "The gap in r²SCAN is typically 20 to 30% too narrow, by our tests."], "caution": "Some of these results are doubtful; see the notes after them.", "structure": {"cell": {"a": 8.988, "b": 8.529, "c": 4.758}, "sites": [["Al", "8d", 0.131, 0.082, 0.093], ["Ge", "4c", 0.4399, 0.25, 0.9003], ["O", "4c", 0.0345, 0.25, 0.2786], ["O", "4c", 0.2462, 0.25, 0.9563], ["O", "8d", 0.0088, 0.5838, 0.2063], ["F", "8d", 0.249, 0.5534, 0.8959]], "relaxed_in": "r²SCAN", "starting_structure": "a measured one from the Crystallography Open Database"}, "values": {"stable_charges": null, "transition_levels": null, "formation_energy_with_fermi_level_at_valence_band_top_eV": null, "formation_energy_with_fermi_level_in_mid_gap_eV": null}, "ground_state": {"method": "r²SCAN", "program": "our DFT code", "energy_above_hull_meV_per_atom": 0, "magnetic_order": "none"}, "notes_on_the_results": {"notes": ["The band edges are HSE06's, by our DFT code, 6.5 eV apart. Aligned by the mean electrostatic potential, HSE06's valence-band top lies 0.92 eV below r²SCAN's, and its conduction-band bottom 0.30 eV above r²SCAN's, whose gap is 5.25 eV with the supercell's settings. Unless it is said below, a deep level stays put while those edges move, so its depth changes by that edge's shift.", "The defect's levels aren't settled, since at a charge of 0 a run didn't finish or didn't settle.", "The study goes on without counting those runs of the defect, so none of the numbers below is settled. As the Fermi level rises through the gap, the defect's charge goes from +3 to +2, then +1, then 0, then −1, then −2, then −3, then −4. (+3/+2) lies 0.36 eV above the valence-band top and 6.10 eV below the conduction-band bottom. (+2/+1) lies 1.95 eV above the valence-band top and 4.52 eV below the conduction-band bottom. (+1/0) lies 2.65 eV above the valence-band top and 3.82 eV below the conduction-band bottom. (0/−1) lies 3.04 eV above the valence-band top and 3.43 eV below the conduction-band bottom. (−1/−2) lies 3.66 eV above the valence-band top and 2.80 eV below the conduction-band bottom. (−2/−3) lies 4.36 eV above the valence-band top and 2.10 eV below the conduction-band bottom. (−3/−4) lies 5.21 eV above the valence-band top and 1.26 eV below the conduction-band bottom.", "At a charge of −4, its 4 nearest O (at first 1.75 Å away) move about 0.2 Å outwards. At a charge of −3, with one unpaired electron and 64% of the atoms' spin on two O, its 4 nearest O (at first 1.75 Å away) move about 0.15 Å outwards. At a charge of −2, with two unpaired electrons and 78% of the atoms' spin on three O, its 4 nearest O (at first 1.75 Å away) move about 0.1 Å outwards. At a charge of −1, with three unpaired electrons and 89% of the atoms' spin on four O, its 4 nearest O (at first 1.75 Å away) move about 0.1 Å outwards. At a charge of 0, with two unpaired electrons and 70% of the atoms' spin on two O, one O atom nearby moves 1.8 Å, into the empty site, and then has 1 O at 1.34 Å.", "Formation energy, not settled: 7.83 eV with the Fermi level in mid-gap (3.06 eV at the valence-band top and −1.57 eV at the conduction-band bottom), under the conditions of growth that favour the defect most, with a chemical potential, counted from the element at 0 K, of −3.80 eV for Ge, in equilibrium with O₂ gas at 1000 K and 1 bar, solid AlF₃ from the Materials Project and solid Al₂O₃ from the Materials Project. Under the conditions that favour it least, it costs 3.80 eV more. Where the energy is below zero, the defect would form until it had moved the Fermi level.", "At a charge of 0 the defect can capture an electron from the conduction-band bottom, which frees 3.43 eV. Its luminescence isn't settled, since with the atoms held the charge of −1 didn't stay on the defect, so these numbers are only for information. The atoms then rearrange, by 7.8 amu^½ Å in mass-weighted distance, and give 3.81 eV to phonons, which is more than that, so it gives off no light. Of that relaxation, 0.31 eV is the correction for the cell's size, mostly for the ions' polarisation beyond it. The motion and its forces are only those within the cell. An atom moves by 1.5 Å or more, so that distance is too long if a like site lies nearer. By the forces that set off that motion, the phonons' mean energy is 19 meV, and so the Huang–Rhys factor is 196. The two states' parabolas cross 0.01 eV up, which is the classical barrier to capture without light. Any error in HSE06's gap passes into these energies.", "At a charge of 0 at least one starting structure didn't settle, or rearranged the whole cell, and is left out. At a charge of −2 or above, the vacancy's holes can bond the anions around it in many ways. So further starting structures brought those anions together, or moved one towards the empty site. The most promising new structures, if any, were also relaxed in r²SCAN, and count where it finds them clearly lower. A still lower one isn't ruled out."], "on_the_method": {"known_error": "This sort of defect wasn't checked systematically, but donors' levels deeper than 0.1 eV were 0.4 eV from measured ones on average, and anion vacancies' 0.6 eV; formation energies were 0.5 eV off for Schottky and Frenkel pairs, nearly all in halides, and a like calculation of neutral oxygen vacancies was 0.8 eV off."}}, "run_times": {"this_property": ["Our DFT code, r²SCAN single point (36 atoms, 24 k-points): 13 s on 4 vCPUs (AMD EPYC).", "Our DFT code, HSE06 single point (36 atoms, 16 k-points): 64 s on 16 vCPUs (AMD EPYC).", "Our DFT code, r²SCAN single point with band energies (36 atoms, 54 k-points, bands at 4 k-points): 11 s on 16 vCPUs (AMD EPYC).", "Our DFT code, r²SCAN DFPT Γ-point phonons, permittivity and Born charges with their ground state (36 atoms, 24 k-points, further k-points of its own for the field's response): 81 s on 16 vCPUs (AMD EPYC).", "pydefect, finite-size charge corrections, 68 runs: 2 to 3 s each on 4 vCPUs, summing to 2.6 min.", "Its runs, timed or not, include those on the perfect crystal, and any on an element, but not those behind its hull of competing phases."]}}